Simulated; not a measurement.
{"formula": "CsYHgSe3", "space_group": "Cmcm", "property": "relaxed structure and ground state", "method": {"name": "PBE0", "program": "dft", "in_general": "The crystal is relaxed with density functional theory in a plane-wave PAW code, using PBE0, a hybrid functional with a quarter of exact exchange, with spin. DFT starts from a learned potential's guess (PET-MAD or PET-OMat) where that lies near the starting structure, and from the starting structure too where the guess goes far. A few collinear magnetic orders are tried wherever a moment survives, and the relaxation keeps the starting symmetry unless such an order lowers it. All this is at 0 K, for perfectly ordered crystals, without zero-point energy, spin–orbit coupling, a Hubbard U or long-range dispersion forces. Here r²SCAN relaxes each crystal first and searches its magnetic orders. PBE0 then relaxes it again on a coarser k-mesh, and its energy is corrected to the usual mesh by the change that r²SCAN shows between the two. In HSE06, where we tested it, that leaves an error of about 2 meV per atom in an insulator, and up to 20 in a metal. Where both functionals give a crystal no moments and a gap of over 0.15 eV, and r²SCAN shows that the coarser mesh displaces its structure, that is corrected in the same way."}, "structure": {"cell": {"a": 4.271, "b": 16.251, "c": 11.118}, "sites": [["Cs", "4c", 0, 0.2562, 0.25], ["Y", "4a", 0, 0, 0], ["Hg", "4c", 0, 0.5452, 0.25], ["Se", "4c", 0, 0.9405, 0.25], ["Se", "8f", 0, 0.3822, 0.5423]], "relaxed_in": "PBE0", "starting_structure": "a measured one from the Crystallography Open Database", "before_relaxation": {"space_group": "Cmcm", "cell": {"a": 4.223, "b": 15.839, "c": 10.997}, "sites": [["Cs", "4c", 0, 0.2563, 0.25], ["Y", "4a", 0, 0, 0], ["Hg", "4c", 0, 0.5472, 0.25], ["Se", "4c", 0, 0.9399, 0.25], ["Se", "8f", 0, 0.3784, 0.5416]]}}, "values": {"volume_Å3_per_atom": 32.15, "density_g_per_cm3": 5.68, "formation_energy_eV_per_atom": -1.436, "band_gap_eV": 2.98, "least_direct_gap_eV": 2.98, "magnetic_order": "none"}, "measured": ["Measured at 153 K: a = 4.223 Å, b = 15.839 Å and c = 10.997 Å (Mitchell et al., Inorganic Chemistry, 2003; COD 4313795). The relaxed volume is 4.9% larger. In the measured cell, the relaxed fractional coordinates put every atom within 0.07 Å of its measured place."], "notes_on_the_results": {"notes": ["Relaxed CsYHgSe₃: space group Cmcm, 12 atoms in the primitive cell, 32.15 Å³ per atom, 5.68 g/cm³", "Neighbours: Cs has 8 Se (2 at 3.68, 2 at 3.84 and 4 at 3.87 Å). Y has 6 Se (4 at 2.91 and 2 at 2.94 Å) [YSe₆ octahedron, angles 85 to 95°]. Hg has 4 Se (2 at 2.59 and 2 at 2.73 Å) [HgSe₄ tetrahedron, angles 103 to 126°]. Se1 has 2 Hg at 2.73 Å, 2 Y at 2.94 Å and 2 Cs at 3.68 Å. Se2 has 1 Hg at 2.59 Å, 2 Y at 2.91 Å and 3 Cs (1 at 3.84 and 2 at 3.87 Å). The shortest Y–Hg distance is 3.58 Å.", "Formation energy: −1.436 eV per atom, from bcc Cs (space group Im-3m), hcp Y (space group P6_3/mmc, ferromagnetic in the lowest state that our search found in PBE0, unlike the real metal), bcc Hg (space group Im-3m; PBE0 puts this form 18 meV per atom lower than α-Hg) and trigonal Se (space group P3_121).", "Magnetism: no moments.", "r²SCAN had relaxed the crystal to 31.94 Å³ per atom.", "Band gap (PBE0): 2.98 eV, direct, at Γ. On this structure r²SCAN's gap is 1.86 eV, and direct."]}, "run_times": {"this_calculation": ["r²SCAN single point, 4 runs (12 atoms): from 7 s (20 k-points) to 17 s (120 k-points) on 4 vCPUs (AMD EPYC), summing to 50 s.", "r²SCAN relaxation (12 atoms, 24 k-points, 5 steps): 13 s on 4 vCPUs (AMD EPYC).", "PBE0 relaxation (12 atoms, 20 k-points, 5 steps): 56 s on 16 vCPUs (AMD EPYC).", "r²SCAN single point with band energies (12 atoms, 24 k-points, bands at 49 k-points): 15 s on 16 vCPUs (Intel Xeon).", "r²SCAN single point with band energies (12 atoms, 24 k-points, bands at 4 k-points): 7 s on 4 vCPUs (AMD EPYC).", "PBE0 single point (12 atoms, 24 k-points): 21 s on 16 vCPUs (Intel Xeon).", "Together these used 29 vCPU-minutes."]}}